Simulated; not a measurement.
{"formula": "Sc3Au4Zn2Ga2", "space_group": "P-3m1", "property": "optical response and colour of a metal", "method": {"name": "r²SCAN", "program": "dft", "known_error": "In our tests on 21 metals, its reflectance near 633 nm missed the measured one by 4 percentage points in the median, but by 19 to 28 in copper, TiN and AuAl₂, and in an earlier test by 38 in VN."}, "notes": ["The spectrum is that of independent particles, without local fields or spin–orbit coupling. The free electrons' damping isn't calculated, but taken as 0.1 eV. The transitions between bands are smeared by 0.1 eV, and their lifetimes, which would smooth peaks and dips, are left out.", "A reflectance is a flat surface's at normal incidence, and the colour is that of its mirror reflection in daylight. They and ε are means over polarisations. The film is free-standing and has that mean ε, and the sunlight is AM1.5G. The sphere is far smaller than the wavelength, and a value for a range is a mean over photon energy.", "r²SCAN puts the filled d bands of Au too high, so any transitions from them begin too low, in a true metal by some tenths of an eV.", "The lowest plasmon is taken as the first energy at which ε₁ rises through zero with an ε₂ under 2, or under 5 if that zero is sharp. The strongest peak of energy loss can lie far higher. Over 8 eV ε₁ often grazes zero, so the plasmon can be many eV wide, and another zero could have counted. Its energy hasn't been tested against measurement."], "structure": {"cell": {"a": 4.42, "c": 12.153}, "sites": [["Sc", "1a", 0, 0, 0], ["Sc", "2c", 0, 0, 0.2721], ["Au", "2d", "1/3", "2/3", 0.1235], ["Au", "2d", "1/3", "2/3", 0.6326], ["Zn", "2d", "1/3", "2/3", 0.4235], ["Ga", "2d", "1/3", "2/3", 0.8633]], "relaxed_in": "r²SCAN", "starting_structure": "a calculated one from the Alexandria database"}, "values": {"unscreened_plasma_energy_of_free_electrons_eV": 3.72, "least_unscreened_plasma_energy_over_polarisations_eV": 3.6, "polarisation_of_plasmon_and_onset": "none, as they are those of the mean ε", "lowest_plasmon_eV": 12.23, "interband_onset_eV": null, "reflectance_percent": {"450 nm": 51, "550 nm": 57, "633 nm": 55, "650 nm": 55}, "permittivity_at_633_nm": {"ε1": -3.1, "ε2": 17}, "interband_ε2": {"0.5 eV": 74, "0.75 eV": 50, "1 eV": 36, "1.25 eV": 32, "1.5 eV": 22, "2 eV": 16, "3 eV": 13, "5 eV": 7.1}, "plasmonic_quality_−ε1/ε2_at_633_nm": 0.19, "colour_CIELAB": {"L*": 79, "a*": -4, "b*": 4, "C*": 5}, "sunlight_absorbed_by_an_opaque_piece_percent": 41, "daylight_through_a_10_nm_film_percent": 25, "width_of_hyperbolic_range_eV": 0.0, "absorption_of_a_small_sphere_in_water_um2_per_um3": {"400 to 700 nm": 16, "700 to 1350 nm": 5.4}, "mean_interband_ε2_from_800_to_2500_nm": 40}, "ground_state": {"method": "r²SCAN", "program": "dft", "energy_above_hull_meV_per_atom": 59, "magnetic_order": "none"}, "notes_on_the_results": {"notes": ["The free electrons' plasma energy is 3.72 eV (3.6 across c and 4.0 along c). With the transitions between bands, the lowest plasmon lies at 12.23 eV, where the mean ε₁ rises through zero and ε₂, with the free electrons' part, is 1.0.", "The mean ε₂ of the transitions between bands is already over 1 at 0.3 eV, the lowest energy that is looked at, so no onset is given. A clear window, in which it stays under 1 just above the plasmon, is looked for only where the plasmon lies under 5 eV.", "At 633 nm, by axis, ε is 3.6 + 15i across c and −17 + 20i along c. Depending on the polarisation, it reflects 46% across c and 72% along c, a contrast of 26 points.", "The absorption of a small sphere of it in water has no strong, clear peak between 0.5 and 5 eV, but rises to 69 μm² per μm³ by 5 eV. The sphere's plasmon needs ε₁ near −3.5 and a small ε₂.", "From 1.52 eV to 2.37 eV, ε₁ is negative for one polarisation and positive for another, and that is the widest of several such stretches. But to count as hyperbolic it has to be larger in size than ε₂ in both, and no such range is 0.05 eV wide. Within that stretch it comes nearest at 2.08 eV, where ε is 6.1 + 16i across c and −14 + 17i along c."]}, "run_times": {"this_property": ["r²SCAN single point with independent-particle optics (11 atoms, 400 k-points, 156 bands, k·p interpolation between the k-points): 3.3 min on 4 vCPUs (Intel Xeon)."]}}